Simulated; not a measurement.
{"material": "AlN with Sc on 41.7% of the cation sites, as a (0001) film at +3% biaxial strain", "series": ["AlN with n Sc on cation sites, in a cell of 48 formula units, as a film at +3% strain: the number n changes", "AlN with 20 Sc on cation sites, in a cell of 48 formula units, as a film: the strain changes"], "method": "Plane-wave PAW DFT in our DFT code, with static nuclei, in a neutral periodic cell of 48 formula units, Al28Sc20N48. Structures were searched with the learned potential PET-MAD, which also proposed the steps, and relaxed on r²SCAN+rVV10's forces at the k-point (¼, ¼, ¼). Values in r²SCAN, PBEsol and LDA are each relaxed again in that functional, on its own lattice, and HSE06's are single points on the r²SCAN+rVV10 structures. Energies, gaps and charges are taken on four k-points that include Γ, after a search for lower electronic states, which also tries spin in the main method, and in the others if the gap is narrow. A gap is between the last filled and the first empty level there, a defect's included. The smooth cutoff is centred at 570 eV, or 510 eV in HSE06. The film is a bulk cell with no surfaces, whose plane is held at this strain from the same composition's stress-free wurtzite phase (positive is tensile). Its height is free. The cations are in one fixed quasi-random arrangement. Coordinations are Hoppe's effective ones, with their weighted bond lengths. The dopants' and vacancies' sites aren't searched again in the reversed state, so it can differ in energy. Uniform reversal is a climbing elastic band on which the columns of atoms along c are held in step. The atoms are otherwise free. A barrier is its top over the starting state. That top wasn't tested for a second unstable direction, so a lower way may lie beside it. The polarisation is half the charge that a reversal moves along c, by Berry phases. Those phases, and the images' and the reversed state's energies, are at (¼, ¼, ¼). The steepest slope is the field along c at which the band's own path would run downhill throughout. Nothing is relaxed in a field, so it only estimates the intrinsic coercive field. Real films switch by nuclei and moving walls, at lower fields. The free path holds no atoms, and its barrier depends on the cell's size. It was searched with PET-MAD, on which its way between the saddles rests. The other methods have only the saddle that is highest in the main one.", "known_errors": ["The checks against measurements give mean differences, for r²SCAN+rVV10 unless another method is named. Our marks were set beforehand. A value's is in brackets, and changes between compositions or stresses have to be within 50% of their size, with 80% going the right way.", "The polarisation, against the remanent one of AlScN, AlBN, AlYN, AlGdN, GaScN and ZnMgO films: 7% off on 15 values (mark 10%); the changes are 37% off; 6 of 6 go the right way. This met our marks.", "The steepest slope of a uniform reversal's energy against its polarisation, in stress-free cells, against alloy films' coercive fields: 4.0 times as large on 9 values (mark 50%). This missed our marks. In clamped AlScN it's 6 times. Films switch by nuclei and moving walls.", "That slope's relative changes, against those of coercive fields: the changes are 39% off; 12 of 14 go the right way. This met our marks.", "Barriers have no measured values. Other dopants weren't checked, nor the effects of vacancies.", "VASP's r²SCAN+rVV10 differs by 1% on 6 barriers (of 228 meV per formula unit on average).", "In undoped crystals, on 24 barriers (of 409 meV per formula unit on average), the differences from the RPA are 3% for r²SCAN+rVV10, 4% for r²SCAN, 8% for PBEsol, 4% for LDA and 2% for HSE06.", "The free path is searched twice, the second time harder, and the lower sound one is kept. ", "Our DFT code warns that the Berry phases' mesh is coarse, but 2×2×4 k-points changed 7 polarisations by 0.2% at most.", "Another quasi-random arrangement of the dopants changed 12 uniform barriers by 4% on average, and 19 meV per formula unit at most."], "doubts": ["Some of these results are doubtful; see the notes after them."], "starting_state": {"r²SCAN+rVV10": {"a_A": 3.407, "c_A": 4.681, "c_over_a": 1.374, "mean_u": 0.4315, "least_and_most_buckling_of_a_column_A": [0.09, 0.45], "volume_per_cation_site_A3": 23.53, "by_element": {"Al": {"coordination": 3.9, "bond_A": 1.929, "bader_charge_e": 2.49}, "Sc": {"coordination": 4.3, "bond_A": 2.115, "bader_charge_e": 1.89}, "N": {"coordination": 3.9, "bond_A": 1.987, "bader_charge_e": -2.24}}, "mean_stress_in_the_plane_GPa": 4.8}, "gap_eV": {"r²SCAN+rVV10": 2.42, "HSE06": 3.25}}, "uniform_reversal": {"by the layered hexagonal structure": {"motion": "Each buckled layer flattens, and buckles the other way.", "barrier_meV_per_formula_unit": {"r²SCAN+rVV10": 29.5, "r²SCAN": 41.8, "HSE06": 29.9}, "polarisation_uC_per_cm2": {"r²SCAN+rVV10": 70.1, "r²SCAN": 74.6, "PBEsol": 52.1}, "steepest_slope_as_a_field_there_and_back_MV_per_cm": {"r²SCAN+rVV10": [5.0, 5.2], "r²SCAN": [6.4, 6.6]}, "reversed_state's_energy_meV_per_formula_unit": {"r²SCAN+rVV10": -1.4, "r²SCAN": -1.5, "PBEsol": -0.7}, "no_field": "In PBEsol the band takes another way, or is too irregular for one.", "r²SCAN+rVV10": {"anions'_mean_travel_against_the_cations_A": 0.644, "effective_charge_of_an_anion_over_that_travel_e": -3.2, "images": {"charge_switched_uC_per_cm2": [0.0, 7.2, 15.4, 25.5, 37.2, 51.8, 69.8, 89.2, 104.1, 115.9, 125.1, 133.1, 140.2], "energy_meV_per_formula_unit": [0.0, 2.3, 7.7, 15.0, 21.8, 27.0, 29.0, 26.5, 20.6, 13.2, 6.3, 0.9, -1.4], "largest_force_left_eV_per_A": 0.03}}, "top": {"r²SCAN+rVV10": {"a_A": 3.407, "c_A": 4.37, "c_over_a": 1.283, "mean_u": 0.4999, "least_and_most_buckling_of_a_column_A": [-0.01, 0.01], "volume_per_cation_site_A3": 21.96, "by_element": {"Al": {"coordination": 4.3, "bond_A": 1.953, "bader_charge_e": 2.51}, "Sc": {"coordination": 4.7, "bond_A": 2.096, "bader_charge_e": 1.87}, "N": {"coordination": 4.4, "bond_A": 2.005, "bader_charge_e": -2.24}}, "mean_stress_in_the_plane_GPa": -7.1}, "gap_eV": {"r²SCAN+rVV10": 1.6, "HSE06": 2.39}}}}, "lowest_free_path_found": {"search": "PET-MAD relaxed 10 paths, towards 1 reversed state. The one that was kept, by its r²SCAN+rVV10 top, began as the route by the layered hexagonal structure, taken by single columns. It has 9 high summits in PET-MAD, of which r²SCAN+rVV10 refined 1.", "barrier_meV_per_formula_unit": {"r²SCAN+rVV10": 23.0, "r²SCAN": 25.9, "HSE06": 22.4}, "r²SCAN+rVV10": {"barrier_eV_per_cell": 1.1, "barrier_over_the_lowest_uniform_one": 0.78, "columns_at_the_top": {"under a fifth of the way": 7, "on their way": 8, "over four fifths of the way": 9}}, "top": {"r²SCAN+rVV10": {"a_A": 3.407, "c_A": 4.573, "c_over_a": 1.342, "mean_u": 0.5047, "least_and_most_buckling_of_a_column_A": [-0.38, 0.36], "volume_per_cation_site_A3": 22.99, "by_element": {"Al": {"coordination": 4.0, "bond_A": 1.927, "bader_charge_e": 2.5}, "Sc": {"coordination": 4.5, "bond_A": 2.113, "bader_charge_e": 1.89}, "N": {"coordination": 3.9, "bond_A": 1.987, "bader_charge_e": -2.24}}, "mean_stress_in_the_plane_GPa": 0.5}, "gap_eV": {"r²SCAN+rVV10": 1.99, "HSE06": 2.8}}}, "changes": {"from": "AlN with Sc on 41.7% of the cation sites, as a (0001) film at 0% biaxial strain", "the barrier to uniform reversal by the layered hexagonal structure, in meV per formula unit": {"r²SCAN+rVV10": -140.2, "r²SCAN": -146.1, "HSE06": -139.3, "methods_agree_on_the_sign": "yes among these, but the wurtzite phase isn't kept in LDA, and there is no value in PBEsol"}, "the barrier on the lowest free path found, in meV per formula unit": {"r²SCAN+rVV10": -33.4, "r²SCAN": -29.4, "HSE06": -30.9, "methods_agree_on_the_sign": "yes among these, but the wurtzite phase isn't kept in LDA, and there is no value in PBEsol"}, "the polarisation that reverses by the layered hexagonal structure, in μC/cm²": {"r²SCAN+rVV10": -32.3, "r²SCAN": -29.9, "PBEsol": -46.2, "methods_agree_on_the_sign": "yes among these, but the wurtzite phase isn't kept in LDA"}}, "r²SCAN+rVV10_structure_at_the_top_by_the_layered_hexagonal_structure": {"cell_A": [[10.221, 0.0, 0.0], [0.0, 11.802, 0.0], [0.0, 0.0, 8.74]], "fractional_positions": {"Al": "0.9980 0.0074 0.9743; 0.1595 0.2453 0.9780; 0.9943 0.0035 0.4905; 0.1592 0.2483 0.4879; 0.9941 0.1681 0.7302; 0.1554 0.4129 0.7287; 0.9978 0.6713 0.2357; 0.1602 0.9220 0.2372; 0.9923 0.4996 0.4877; 0.9946 0.6669 0.7275; 0.1607 0.9229 0.7285; 0.3329 0.1684 0.2358; 0.5004 0.4124 0.2386; 0.5048 0.2481 0.4839; 0.5055 0.7482 0.9780; 0.5066 0.9182 0.2338; 0.5075 0.9173 0.7327; 0.8346 0.2506 0.9759; 0.6756 0.9994 0.4881; 0.8343 0.2504 0.4912; 0.6742 0.1638 0.7282; 0.8336 0.4153 0.7290; 0.6674 0.4991 0.9777; 0.8391 0.9134 0.2406; 0.6729 0.4982 0.4882; 0.8348 0.7496 0.4863; 0.6749 0.6667 0.7313; 0.8383 0.9171 0.7247", "Sc": "0.0002 0.1601 0.2351; 0.1607 0.4109 0.2354; 0.9943 0.4977 0.9768; 0.1602 0.7601 0.9818; 0.1546 0.7553 0.4835; 0.3337 0.9975 0.9848; 0.5041 0.2493 0.9848; 0.3362 0.0030 0.4814; 0.3293 0.1695 0.7316; 0.5096 0.4153 0.7289; 0.3326 0.4949 0.9814; 0.3340 0.6704 0.2319; 0.3306 0.4922 0.4839; 0.5106 0.7536 0.4873; 0.3324 0.6711 0.7337; 0.6757 0.9971 0.9790; 0.6692 0.1628 0.2400; 0.8283 0.4174 0.2362; 0.8331 0.7537 0.9784; 0.6696 0.6646 0.2329", "N": "0.9966 0.9901 0.2365; 0.1737 0.2397 0.2372; 0.9950 0.1660 0.4905; 0.1481 0.4096 0.4873; 0.9981 0.0046 0.7281; 0.1504 0.2528 0.7282; 0.9960 0.1684 0.9737; 0.1603 0.4024 0.9788; 0.9964 0.5141 0.2369; 0.1549 0.7597 0.2336; 0.9873 0.6600 0.4887; 0.1543 0.9292 0.4832; 0.9962 0.5009 0.7257; 0.1518 0.7599 0.7313; 0.9985 0.6664 0.9762; 0.1535 0.9314 0.9821; 0.3372 0.0002 0.2339; 0.4920 0.2510 0.2409; 0.3324 0.1802 0.4817; 0.5147 0.4102 0.4821; 0.3347 0.9890 0.7318; 0.5137 0.2412 0.7288; 0.3220 0.1721 0.9837; 0.5112 0.4201 0.9826; 0.3401 0.4923 0.2350; 0.5034 0.7611 0.2317; 0.3320 0.6684 0.4846; 0.5156 0.9256 0.4866; 0.3208 0.4916 0.7319; 0.5159 0.7540 0.7355; 0.3408 0.6729 0.9814; 0.5060 0.9058 0.9796; 0.6742 0.9871 0.2398; 0.8352 0.2498 0.2365; 0.6718 0.1647 0.4902; 0.8326 0.4135 0.4910; 0.6737 0.9996 0.7262; 0.8330 0.2507 0.7290; 0.6805 0.1688 0.9801; 0.8208 0.4098 0.9744; 0.6536 0.4938 0.2356; 0.8435 0.7556 0.2393; 0.6808 0.6593 0.4872; 0.8367 0.9154 0.4894; 0.6812 0.5066 0.7296; 0.8340 0.7529 0.7253; 0.6602 0.6590 0.9768; 0.8497 0.9225 0.9769"}}, "notes_on_the_results": {"doubts": ["In LDA, the wurtzite phase flattened into the non-polar layered structure. It ended with a mean buckling of -0.04 Å, 24 columns flat, and its atoms 0.10 Å rms sideways from their sites.", "In PBEsol the band by the layered hexagonal structure settled on another way than in r²SCAN+rVV10, so its top (3.6 meV per formula unit) isn't counted as this route's barrier.", "In PBEsol no saddle was found near the free path's top, so it has no value there."]}, "run_times": ["one route's r²SCAN+rVV10 relaxations and elastic bands in our DFT code, with starts and steps from PET-MAD (96 atoms): 614 s on 8 vCPUs (AMD EPYC).", "a search for paths with PET-MAD, and its r²SCAN+rVV10 saddles in our DFT code, 2 runs (96 atoms): 2,876 to 5,117 s each on 16 vCPUs (AMD EPYC).", "r²SCAN+rVV10 single points in our DFT code, with a search for lower electronic states and Bader charges (96 atoms): 270 s on 16 vCPUs (AMD EPYC).", "the phases, bands and saddle relaxed again in r²SCAN, in our DFT code, with steps from PET-MAD (96 atoms): 710 s on 8 vCPUs (AMD EPYC).", "r²SCAN single points in our DFT code, with a search for lower electronic states (96 atoms): 178 s on 16 vCPUs (AMD EPYC).", "the phases, bands and saddle relaxed again in PBEsol, in our DFT code, with steps from PET-MAD (96 atoms): 631 s on 8 vCPUs (AMD EPYC).", "PBEsol single points in our DFT code, with a search for lower electronic states (96 atoms): 35 s on 16 vCPUs (AMD EPYC).", "the phases, bands and saddle relaxed again in LDA, in our DFT code, with steps from PET-MAD (96 atoms): 237 s on 8 vCPUs (AMD EPYC).", "LDA single points in our DFT code, with a search for lower electronic states (96 atoms): 16 s on 16 vCPUs (AMD EPYC).", "HSE06 single points in our DFT code, with a search for lower electronic states (96 atoms): 39 s on one H200.", "r²SCAN+rVV10 single points in our DFT code, with a search for lower electronic states and Berry phases (96 atoms): 287 s on 16 vCPUs (AMD EPYC).", "r²SCAN single points in our DFT code, with a search for lower electronic states and Berry phases (96 atoms): 368 s on 16 vCPUs (AMD EPYC).", "PBEsol single points in our DFT code, with a search for lower electronic states and Berry phases (96 atoms): 95 s on 16 vCPUs (AMD EPYC)."]}